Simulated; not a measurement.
{"formula": "CeMgGa", "space_group": "P-62m", "property": "magnetic moments under pressure", "method": {"name": "r²SCAN, from cells of slightly less and more volume with the shape and atoms relaxed, at 0 K", "program": "dft", "known_error": "In our tests of r²SCAN on three strongly magnetic metals, the net moment's fall with pressure was within 12% of the measured one in two of them, but three times too small in YFe₂, and in 29 crystals whose d ln m/d ln V was 1 or more, another meta-GGA found no magnetic order in half, and typically differed by a factor of two in the rest."}, "notes": ["The remaining notes are on the crystal's structure and ground state.", "r²SCAN leaves the 4f electron of trivalent Ce at the Fermi level, which can make an insulator a metal. A partly filled 4f shell has several states in r²SCAN, and a calculation can end in one that is up to 0.1 eV per atom above the lowest.", "r²SCAN can give a metal moments that are too large, or that the real one lacks, and can choose the wrong order."], "caution": "Some of these results are doubtful; see the notes after them.", "values": {"log_moment_slope_with_log_volume": 0.2, "hydrostatic_bulk_modulus_GPa": 52.2}, "structure": {"cell": {"a": 7.489, "c": 4.587}, "sites": [["Ce", "3f", 0.4235, 0, 0], ["Mg", "3g", 0.7583, 0, 0.5], ["Ga", "1a", 0, 0, 0], ["Ga", "2d", "1/3", "2/3", 0.5]], "relaxed_in": "r²SCAN", "starting_structure": "a measured one from the Crystallography Open Database"}, "ground_state": {"method": "r²SCAN", "program": "dft", "energy_above_hull_meV_per_atom": 0, "magnetic_order": "antiferromagnetic", "kind_of_order_is_decided_in_this_method": false}, "notes_on_the_results": {"notes": ["With 2% less and more volume (steps of 0.02 in ln V), and the shape and atoms relaxed, in the same magnetic order, the pressure changes by +1.08 and −1.01 GPa, which is a bulk modulus of 52.2 GPa. Each 1% of volume changes a by 0.36% and c by 0.28%.", "The integral of the spin density's size, which is 0.42 μB per atom, changes by −0.45% when squeezed and by +0.36% when stretched, so d ln m/d ln V is 0.20.", "Its elastic constants didn't settle whether the structure is mechanically stable, and these results are for it with its symmetry kept.", "The remaining notes are on the crystal's structure and ground state.", "The magnetic order is undecided, since the states that were compared may fill their orbitals differently."]}, "run_times": {"this_property": ["r²SCAN relaxation in a fixed cell, 5 runs (18 atoms, 294 k-points, spin-polarised): from 2.1 min (1 step) to 3.0 min (2 steps) on 16 vCPUs (AMD EPYC), summing to 13 min."]}}